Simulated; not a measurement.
{"formula": "Y5Mg24", "space_group": "I-43m", "property": "surface energy and work function", "of": {"face": "(1 0 0)", "terminations": ["half a plane of Mg, with Y at 0.36 Å beneath it as cut", "half a plane of Mg, with 4 Mg at 0.66 Å beneath it as cut"]}, "method": {"name": "r²SCAN on a slab", "program": "dft", "known_error": "In our r²SCAN tests on four faces of Fe and Ni, work functions were 0.25 to 1.0 eV too low, and Fe's mean surface energy matched measurement; other magnets' are untested."}, "notes": ["The slab was started in the crystal's magnetic order, and no other was tried at the face.", "The surface stress is rough: in our test on one face of a metal, it went from 0.8 to 1.9 N/m with the mesh and the thickness.", "The cut leaves half of one plane on each side, and a face that ends in a whole plane can have very different values.", "The cut breaks 26.0 Mg–Mg (2.87 to 3.42 Å), 14.2 Y–Mg (3.23 to 3.65 Å) and 1.6 Y–Y (3.66 Å) bonds per nm², for the two new faces together.", "The slab's two sides differ, so its energy and stress are their means, and any pair of numbers is in the order of the terminations.", "The slab is bare and stoichiometric. A learned potential (PET-OMat) chose its cut and starting positions, from which r²SCAN relaxed it, with its middle held. A reconstruction may have been missed, and no other thickness was tried."], "caution": "The crystal's structure or ground state is in some doubt; see the notes after the results.", "values": {"mean_surface_energy_J_per_m2": 0.91, "work_function_eV": [3.33, 3.49], "mean_tensile_surface_stress_averaged_over_directions_N_per_m": 0.4, "outer_atoms_move_out_from_slab_middle_A": [{"Mg": -0.2}, {"Mg": -0.1}]}, "structure": {"cell": {"a": 11.255}, "sites": [["Y", "2a", 0, 0, 0], ["Y", "8c", 0.1876, 0.1876, 0.1876], ["Mg", "24g", 0.09, 0.09, 0.7189], ["Mg", "24g", 0.1438, 0.1438, 0.4683]], "relaxed_in": "r²SCAN", "starting_structure": "a calculated one from the Materials Project", "slab": {"atoms": 58, "thickness_A": 11.3, "surface_cell": {"a": 11.26, "b": 11.26, "gamma": 90.0}}}, "ground_state": {"method": "r²SCAN", "program": "dft", "energy_above_hull_meV_per_atom": 10, "magnetic_order": "ferromagnetic", "kind_of_order_is_decided_in_this_method": false}, "notes_on_the_results": {"notes": ["Another cut of this face gives 0.89 J/m², as the mean of its two sides.", "Another cut of this face gives 0.97 J/m².", "The remaining notes are on the crystal's structure and ground state.", "The magnetic order is undecided, since the lowest states are too close to rank with confidence. DFT often gives a metal weak moments that the real one lacks, so this one's may not be real."]}, "run_times": {"this_property": ["The learned potential PET-OMat, first guess at the structure, which DFT may not use (29 atoms): 8 s on 4 vCPUs (AMD EPYC).", "The learned potential PET-OMat, screening and relaxations of candidate slabs, 4 runs: from 72 s (at most 96 atoms, 1 face) to 2.1 min (at most 96 atoms, 4 faces) on 16 vCPUs (AMD EPYC), summing to 6.9 min.", "r²SCAN relaxation in a fixed cell, 4 runs (spin-polarised, cell with vacuum): from 6.1 min (58 atoms, 16 k-points, 4 steps) to 38 min (87 atoms, 12 k-points, 4 steps) on 16 vCPUs (Intel Xeon), summing to 63 min.", "r²SCAN relaxation in a fixed cell, 2 runs (spin-polarised, cell with vacuum): 12 s (58 atoms, 16 k-points, 4 steps) and 27 s (87 atoms, 12 k-points, 5 steps) on one H100 GPU.", "r²SCAN single point, 7 runs (spin-polarised): from 6.2 min (58 atoms, 25 k-points, cell with vacuum) to 34 min (87 atoms, 24 k-points, cell with vacuum) on 16 vCPUs, summing to 94 min.", "r²SCAN single point, 2 runs (spin-polarised): 10 s (58 atoms, 25 k-points, cell with vacuum) and 23 s (29 atoms, 360 k-points) on one H100 GPU.", "Together these used 44 vCPU-hours and 71 s of an H100.", "These runs were for 6 cuts of its faces together."]}}